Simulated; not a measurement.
{"formula": "YAgTe2", "space_group": "P2_1/c", "property": "refractive index and optical absorption", "method": {"name": "r²SCAN+rVV10 by independent particles, moved to HSE06's gap, without excitons, local fields, phonons or spin–orbit coupling", "program": "dft", "known_error": "In our tests on 54 crystals with direct gaps over 1.2 eV, it missed the refractive index measured below the gap by 3% on average, while Abbe numbers were about a quarter too high, and absorption near the edge was often only half the measured."}, "notes": ["If p, d or f levels of Te form a band edge, spin–orbit coupling mixes them, which can brighten a weak or forbidden transition, though not one that parity forbids, and can shrink the spread between polarisations.", "The onsets share the error of HSE06's gap. In our tests on 80 compounds of Cu or Ag, HSE06 missed the measured gap by 0.35 eV on average, and was usually too narrow.", "The remaining notes are on the crystal's structure and ground state.", "r²SCAN+rVV10 puts Cu's and Ag's filled d levels too high, so such a compound's gap is typically 0.6 to 1.1 eV too narrow, and can close.", "With spin–orbit coupling a gap in r²SCAN+rVV10 is usually too narrow, so it needn't be nearer the real one than the gap without."], "caution": "Some of these results are doubtful; see the notes after them.", "values": {"refractive_index_at_long_wavelengths": 3.08, "electronic_permittivity": 9.46, "refractive_index_at_589_nm": 3.82, "refractive_index_at_589_nm_by_polarisation": {"at 29° from a": 3.59, "at 27° from c": 3.81, "along b": 4.05}, "birefringence_at_long_wavelengths": 0.096, "birefringence_at_589_nm": 0.463, "abbe_number": null, "onset_of_direct_absorption_at_1_per_μm_eV": 1.36, "onset_above_band_gap_eV": 0.3, "onset_of_direct_absorption_at_10_per_μm_eV": 2.14, "direct_absorption_at_589_nm_per_μm": 8.0, "efficiency_of_an_ideal_solar_cell_0.5_μm_thick_by_direct_absorption_percent": 26.3}, "structure": {"cell": {"a": 9.191, "b": 6.198, "c": 8.689, "beta": 91.95}, "sites": [["Ag", "4e", 0.0939, 0.0438, 0.3773], ["Y", "4e", 0.3764, 0.7369, 0.3682], ["Te", "4e", 0.1482, 0.7016, 0.6091], ["Te", "4e", 0.3825, 0.2412, 0.3722]], "relaxed_in": "r²SCAN+rVV10", "starting_structure": "a calculated one from the Open Quantum Materials Database"}, "ground_state": {"method": "r²SCAN+rVV10", "program": "dft", "energy_above_hull_meV_per_atom": 56, "magnetic_order": "none"}, "notes_on_the_results": {"notes": ["Every transition is moved up by 0.34 eV, which makes the least direct gap 1.06 eV, as in HSE06. That is also its band gap.", "The transition across r²SCAN+rVV10's least direct gap, at Γ, is weak: its Kane energy 2|p|²/m is 0.59 eV, as a mean over polarisations. The first transition at that point whose mean Kane energy is 1 eV or more lies 1.27 eV higher.", "Direct absorption that is under 1 per μm, but can still matter in a thick piece, begins at the least direct gap of 1.06 eV.", "Some polarisation reaches 1 per μm at 1.09 eV, and at 1.50 eV all of them do, a spread of 0.42 eV. The first polarisation lies at 22° from c and the last at 21° from a, 89° apart.", "Up to 8 eV, the mean ε₂, smoothed by 0.1 eV, has peaks of 12 at 2.7 eV and 9.1 at 5.1 eV.", "Light of 589 nm lies above the direct gap, so the index there is the real part of a complex one, which we haven't tested and which can change fast with the wavelength. The mean index rises by 0.5764 from 656 to 486 nm, for an Abbe number of 4.9, which doesn't count, since the crystal absorbs at or near those wavelengths.", "Sunlight (AM1.5G) offers 45.4 mA/cm² above the band gap of 1.06 eV, of which a film 500 nm thick on a mirror, with no reflection at its front, absorbs 37.6. With only the radiative loss of a perfect absorber with that gap, a film's efficiency would be 26.3%.", "Spin–orbit coupling, which is left out, narrows the least direct gap by 0.21 eV, and may move the onsets by as much. The absorption at 589 nm could then be much stronger.", "The remaining notes are on the crystal's structure and ground state.", "Another structure of this formula, one from the Materials Project in space group P-42_1m, lies 54 meV per atom below the crystal."]}, "run_times": {"this_property": ["HSE06 single point with band energies (16 atoms, 45 k-points, bands at 3 k-points): 23 s on 32 vCPUs (AMD EPYC).", "HSE06 single point (16 atoms, 45 k-points): 18 s on 32 vCPUs (AMD EPYC).", "r²SCAN+rVV10 single point with independent-particle optics (16 atoms, 72 k-points, 36-point k-mesh for the optics, 231 bands, k·p interpolation between the k-points): 37 s on 16 vCPUs (AMD EPYC).", "r²SCAN+rVV10 single point with independent-particle optics (16 atoms, 72 k-points, 1 k-point for the optics, 46 empty bands): 16 s on 16 vCPUs (AMD EPYC).", "Together these used 36 vCPU-minutes."]}}